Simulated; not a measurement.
{"formula": "Na2CrH2F8", "space_group": "C2/m", "property": "Bader charges", "method": {"name": "r²SCAN+U (U = 1 eV on Cr), with Bader's analysis of the density", "program": "our DFT code", "known_error": "In our tests on over 100 crystals, our DFT code's and VASP's mean charges of an element differed by 0.01 e in the median, and by about 0.3 e at most, in perchlorates, where our DFT code's match a calculation with all the electrons."}, "notes": ["Sites are numbered by element in the order of the structure's list, and are given only where an element's atoms differ by 0.05 e or more.", "A Bader charge is not an oxidation state: in a salt it's usually smaller, and in an alloy it also counts how the atoms share the space.", "Our own script averages the atoms' charges, and gives any maximum of the density on a bond between two like atoms of a non-metal or metalloid to those atoms.", "The remaining notes are on the crystal's structure and ground state.", "In our tests on five chlorides and bromides, the gap in r²SCAN with a U was up to 1.5 eV too narrow. We have tested no fluoride, whose gap may be several eV too narrow.", "r²SCAN+U can choose the wrong magnetic order, or give one to a crystal that really has none."], "caution": "The crystal's structure or ground state is in some doubt; see the notes after the results.", "values": {"mean_charges_e": {"Na": 0.92, "Cr": 2.34, "H": 0.76, "F": -0.71}, "charges_of_unlike_sites_e": {"F1": -0.73, "F2": -0.78, "F3": -0.67}, "mean_basin_volumes_Å3": {"Na": 8.1, "Cr": 6.4, "H": 0.9, "F": 14.6}}, "structure": {"cell": {"a": 7.347, "b": 7.891, "c": 5.361, "beta": 115.1}, "sites": [["Na", "4g", 0, 0.2622, 0], ["Cr", "2c", 0, 0, 0.5], ["H", "4i", 0.3446, 0, 0.2768], ["F", "4i", 0.142, 0, 0.2784], ["F", "4i", 0.4577, 0, 0.2298], ["F", "8j", 0.1606, 0.1618, 0.7236]], "relaxed_in": "r²SCAN+U (U = 1 eV on Cr)", "starting_structure": "a calculated one from the Materials Project"}, "ground_state": {"method": "r²SCAN+U", "program": "our DFT code", "energy_above_hull_meV_per_atom": 0, "magnetic_order": "ferromagnetic", "kind_of_order_is_decided_in_this_method": false}, "notes_on_the_results": {"notes": ["The remaining notes are on the crystal's structure and ground state.", "The magnetic order is undecided, since the lowest states are too close to rank with confidence.", "The gap depends on the order: in r²SCAN+U and on the same k-points, another state, with opposed spins and no net moment, has a gap that is 0.07 eV wider."]}, "run_times": {"this_property": ["Our DFT code, r²SCAN+U single point with Bader charges (13 atoms, 288 k-points, spin-polarised): 23 s on 16 vCPUs (AMD EPYC)."]}}